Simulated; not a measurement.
{"material": "amorphous SiO₂/largely crystalline HfO₂ with an oxide layer of 75% Ce and 25% Sc", "family": "dipole layers between amorphous silica and largely crystalline hafnia", "design": {"dopant": "Ce", "codopant": "Sc", "share": 25}, "added_cations_1e14_per_cm2": {"Ce": 5.44, "Sc": 1.81}, "method": "Learned potentials made this structure. NEP89 quenched the two films, and PET-MAD relaxed them, and then, with every mass set to 25 u, melted the middle of the stack at 5000 K, held it at 3200 K for 4.5 ps, cooled it to 1400 K in 9 ps and then to 100 K, and relaxed it. r²SCAN at 500 eV (PAW, Γ point, dipole correction) then relaxed it for up to 12 steps, towards 0.12 eV/Å. Atoms tagged 0 stayed where the potentials put them, and those tagged 2 moved as one body. The undoped stacks' and crystalline oxides' values were calculated beforehand in the DFT code, with the same PAW files. A threshold shift is the vacuum step of a blank, which is the same stack with a layer of HfO₂, less this stack's.", "check_against_measurements": "This method missed its check: for six elements, differences between mean shifts were 0.32 V off, where 0.25 was allowed and predicting no change gives 0.44. That supports a large change's direction, and not its size. The other quantities are unchecked. No measured shift was compared for Ce. Measured with Sc alone, in other stacks: −0.05 V for a whole film of its oxide, with fixed charge taken out (Adachi et al., ECS Transactions 11(4), 157, 2007).", "limits": "There is no silicon channel, gate metal or fixed charge, and the layer was put at the interface by hand. The potentials have no explicit long-range electrostatics. PET-MAD's energies favour large dipoles more than r²SCAN's do, so it probably exaggerates differences between layers. The slab's free faces can set its gap. The melt's height is fixed by an assumed volume for each oxide, which the added thickness mostly repeats.", "note": "This is one small glass. Its step scatters from glass to glass by 0.6 to 1.2 V, depending on the layer, so only the mean of many is a prediction. A state's shares are as the DFT code divides it among the atoms, and another division would give other shares.", "zero_of_the_shifts": "The blank only adds HfO₂ to HfO₂, which should shift nothing, yet its vacuum step lies 0.26 ± 0.05 V from that of the stack with no layer, for an unknown cause. So the zero of these shifts is unsure by about that much, and those from the blank were mostly more negative than the measured ones.", "threshold_shift_of_all_cells_V": {"mean": -0.376, "standard_error": 0.057, "cells": 125, "mean_from_the_stack_with_no_layer": -0.111}, "r2SCAN": {"vacuum_step_hafnia_less_silica_eV": -1.387, "slab_gap_eV": 1.268, "highest_filled_state_shares": {"Si": 0.0, "O": 0.94, "Hf": 0.06, "Ce": 0.0, "Sc": 0.0}, "lowest_empty_state_shares": {"Si": 0.0, "O": 0.04, "Hf": 0.0, "Ce": 0.96, "Sc": 0.0}, "threshold_shift_V": -0.031, "largest_force_left_eV_per_angstrom": 0.413, "dopants": {"Ce": {"effective_coordination_number": 4.72, "oxygen_bond_angstrom": 2.217, "share_of_its_oxygens_on_Si": 0.54, "share_of_its_oxygens_on_Hf": 0.29}, "Sc": {"effective_coordination_number": 5.41, "oxygen_bond_angstrom": 2.093, "share_of_its_oxygens_on_Si": 0.3, "share_of_its_oxygens_on_Hf": 0.4}}, "Si_O_Si_bridges": 40, "oxygens_on_one_Si": 16, "O_O_bonds": 0}, "structure_from_the_learned_potentials": {"cell_angstrom": [10.5, 10.5, 29.0], "elements": "Si O O Si Si Si Si O O Si Si O Si O O O O O O Si O O Si O O O O Si O Si O Si O O O O O O Si O O O Si O Si O Si Si O Si O Si Si O O Si O O O O O O O Si O Si O O O O O O O O O Hf Hf Hf O O O Hf O Hf O Hf O Hf Hf Hf O O O Hf O O Hf Hf O O Hf Hf O O O Hf O O Hf O O Hf O O O O O Hf Hf O O Hf O O Hf O O Hf Hf O O O O O O O O O O O Hf O O O O O O O Ce Sc O O O O O O Ce Ce O Ce O O O O Ce Ce Sc", "tags": "00011000001101010111011001100101111101110100111110001101111001001010101012121222221222212211211211212121112211121121212211221222211121121121112211111111111111111111111", "positions_angstrom": [[0.76, 0.581, 5.819], [4.452, 4.374, 7.985], [8.65, 3.185, 6.708], [7.865, 1.848, 14.868], [9.883, 5.042, 10.363], [4.683, 7.5, 6.518], [5.706, 1.906, 5.912], [0.191, 9.733, 6.526], [2.17, 0.05, 5.166], [8.631, 1.666, 6.119], [7.539, 7.175, 10.583], [4.522, 7.239, 10.521], [9.533, 9.768, 7.668], [10.018, 8.537, 16.295], [4.379, 6.017, 5.906], [9.926, 3.82, 11.384], [1.183, 1.844, 6.744], [1.594, 0.239, 10.246], [8.767, 6.159, 10.685], [8.559, 0.319, 12.474], [5.341, 3.475, 5.647], [5.786, 10.241, 9.291], [8.126, 6.484, 13.318], [3.704, 10.429, 7.422], [3.813, 7.754, 7.874], [3.427, 0.313, 12.115], [0.69, 5.996, 10.587], [9.352, 4.511, 7.312], [2.787, 3.875, 6.008], [3.138, 3.726, 12.039], [4.206, 8.718, 5.528], [8.745, 3.731, 16.899], [10.001, 10.011, 9.155], [6.98, 7.007, 12.124], [8.663, 1.646, 13.439], [8.317, 9.559, 13.407], [7.197, 1.58, 5.369], [7.69, 8.789, 10.433], [3.251, 4.35, 9.08], [5.619, 9.576, 11.921], [8.646, 0.603, 7.361], [3.785, 4.133, 10.598], [1.56, 3.396, 6.956], [2.054, 3.38, 8.501], [3.415, 7.246, 9.344], [2.013, 4.61, 12.752], [1.213, 7.444, 11.086], [2.807, 1.065, 10.847], [2.183, 8.11, 9.951], [7.62, 7.162, 7.667], [9.89, 1.242, 5.126], [4.726, 0.668, 8.452], [6.578, 9.945, 10.68], [2.213, 2.429, 11.549], [8.622, 8.436, 7.664], [0.186, 10.061, 10.579], [6.965, 6.784, 9.109], [3.855, 1.383, 9.637], [1.542, 2.417, 14.902], [9.582, 4.357, 8.908], [0.354, 4.46, 6.677], [0.085, 8.589, 11.219], [4.675, 0.869, 5.192], [4.265, 4.461, 6.361], [9.99, 0.51, 11.7], [3.661, 10.243, 5.796], [2.697, 5.84, 9.024], [8.454, 5.859, 7.083], [2.03, 7.347, 12.494], [5.608, 1.663, 7.528], [7.414, 0.689, 11.342], [6.298, 7.531, 6.78], [2.098, 8.593, 19.657], [6.347, 1.43, 23.872], [7.552, 8.357, 20.129], [4.909, 1.429, 22.346], [3.758, 9.936, 16.373], [10.164, 4.925, 22.342], [6.021, 10.178, 22.059], [8.792, 4.924, 23.81], [3.495, 6.685, 21.867], [10.159, 1.429, 22.343], [2.003, 0.056, 17.761], [4.906, 8.431, 22.352], [3.493, 10.182, 21.864], [7.494, 10.178, 23.444], [8.753, 3.169, 21.859], [3.141, 6.78, 19.76], [7.497, 6.677, 23.444], [7.498, 3.174, 23.442], [4.424, 6.64, 18.217], [10.007, 7.154, 18.919], [3.536, 8.434, 23.824], [0.547, 5.222, 18.585], [6.966, 6.655, 18.183], [8.747, 6.679, 21.859], [3.329, 10.346, 19.739], [8.319, 10.149, 19.575], [1.095, 8.43, 23.871], [9.774, 4.837, 20.158], [2.244, 6.679, 23.448], [8.286, 2.927, 19.894], [6.03, 3.178, 22.051], [4.487, 6.548, 14.118], [7.446, 9.493, 17.861], [3.23, 3.22, 19.774], [0.78, 3.177, 22.051], [6.353, 4.925, 23.872], [0.58, 1.416, 18.587], [5.16, 8.389, 16.482], [9.871, 1.518, 20.25], [2.246, 3.177, 23.445], [7.166, 4.077, 16.964], [2.399, 8.459, 16.278], [0.773, 6.679, 22.058], [9.663, 6.896, 13.361], [0.771, 10.18, 22.058], [8.304, 6.502, 19.708], [2.242, 10.18, 23.448], [8.788, 8.429, 23.814], [4.597, 10.119, 18.218], [5.846, 8.378, 18.425], [3.537, 1.43, 23.82], [3.502, 3.176, 21.863], [5.676, 4.905, 18.252], [6.022, 6.68, 22.06], [1.1, 4.926, 23.871], [10.158, 8.43, 22.344], [4.913, 4.926, 22.347], [2.002, 1.475, 19.95], [4.467, 1.502, 20.288], [7.72, 4.877, 13.322], [8.744, 10.18, 21.857], [4.641, 4.917, 20.179], [1.484, 3.278, 18.078], [6.348, 8.428, 23.874], [1.842, 6.645, 18.027], [4.326, 9.587, 14.342], [1.095, 1.432, 23.873], [10.114, 10.058, 18.632], [0.904, 8.555, 17.794], [8.944, 2.823, 15.573], [3.541, 4.928, 23.816], [8.787, 1.424, 23.817], [4.285, 3.301, 13.115], [7.237, 4.616, 19.644], [2.213, 5.464, 15.526], [3.962, 1.335, 15.593], [2.847, 3.388, 16.053], [3.67, 6.784, 16.164], [6.448, 2.523, 14.49], [9.253, 2.678, 18.098], [4.655, 8.416, 20.198], [2.08, 5.0, 20.001], [7.584, 0.475, 15.608], [4.816, 5.012, 16.242], [8.13, 8.862, 15.608], [4.85, 0.99, 13.613], [10.353, 4.539, 14.19], [4.327, 7.98, 12.603], [7.342, 6.938, 14.702], [4.244, 3.385, 18.082], [7.251, 1.298, 19.737], [9.721, 4.983, 17.081], [0.217, 2.962, 13.157], [6.007, 4.794, 14.486], [1.034, 6.055, 13.912]]}, "structure_after_r2SCAN": {"cell_angstrom": [10.5, 10.5, 29.0], "elements": "Si O O Si Si Si Si O O Si Si O Si O O O O O O Si O O Si O O O O Si O Si O Si O O O O O O Si O O O Si O Si O Si Si O Si O Si Si O O Si O O O O O O O Si O Si O O O O O O O O O Hf Hf Hf O O O Hf O Hf O Hf O Hf Hf Hf O O O Hf O O Hf Hf O O Hf Hf O O O Hf O O Hf O O Hf O O O O O Hf Hf O O Hf O O Hf O O Hf Hf O O O O O O O O O O O Hf O O O O O O O Ce Sc O O O O O O Ce Ce O Ce O O O O Ce Ce Sc", "tags": "00011000001101010111011001100101111101110100111110001101111001001010101012121222221222212211211211212121112211121121212211221222211121121121112211111111111111111111111", "positions_angstrom": [[0.76, 0.581, 5.819], [4.452, 4.374, 7.985], [8.65, 3.185, 6.708], [7.486, 1.783, 14.628], [9.861, 5.028, 10.357], [4.683, 7.5, 6.518], [5.706, 1.906, 5.912], [0.191, 9.733, 6.526], [2.17, 0.05, 5.166], [8.631, 1.666, 6.119], [7.438, 7.038, 10.559], [4.643, 7.233, 10.476], [9.533, 9.768, 7.668], [9.787, 8.478, 16.2], [4.379, 6.017, 5.906], [9.864, 3.817, 11.391], [1.183, 1.844, 6.744], [1.587, 0.177, 10.087], [8.767, 6.162, 10.636], [8.578, 0.261, 12.39], [5.341, 3.475, 5.647], [5.715, 10.188, 9.32], [8.09, 6.329, 13.298], [3.704, 10.429, 7.422], [3.813, 7.754, 7.874], [3.382, 0.108, 11.964], [0.683, 5.975, 10.527], [9.352, 4.511, 7.312], [2.787, 3.875, 6.008], [2.991, 3.633, 11.973], [4.206, 8.718, 5.528], [8.552, 3.384, 16.911], [9.901, 10.015, 9.178], [6.918, 6.773, 12.098], [8.462, 1.63, 13.302], [8.492, 9.502, 13.347], [7.197, 1.58, 5.369], [7.58, 8.643, 10.434], [3.243, 4.351, 9.064], [5.665, 9.573, 12.02], [8.646, 0.603, 7.361], [3.714, 4.104, 10.596], [1.56, 3.396, 6.956], [2.054, 3.38, 8.501], [3.483, 7.22, 9.351], [1.86, 4.523, 12.646], [1.168, 7.39, 11.11], [2.785, 0.972, 10.762], [2.322, 8.062, 10.14], [7.62, 7.162, 7.667], [9.89, 1.242, 5.126], [4.726, 0.668, 8.452], [6.543, 9.854, 10.684], [2.153, 2.295, 11.497], [8.622, 8.436, 7.664], [0.187, 10.055, 10.54], [6.928, 6.67, 9.059], [3.85, 1.408, 9.611], [1.585, 2.142, 14.676], [9.582, 4.357, 8.908], [0.354, 4.46, 6.677], [0.091, 8.58, 11.166], [4.675, 0.869, 5.192], [4.265, 4.461, 6.361], [10.054, 0.522, 11.697], [3.661, 10.243, 5.796], [2.711, 5.85, 9.025], [8.454, 5.859, 7.083], [1.898, 7.274, 12.555], [5.608, 1.663, 7.528], [7.507, 0.566, 11.189], [6.298, 7.531, 6.78], [1.844, 8.4, 19.525], [6.02, 1.247, 23.736], [7.27, 8.238, 19.92], [4.582, 1.246, 22.21], [3.542, 9.786, 16.33], [9.837, 4.741, 22.206], [5.694, 9.995, 21.923], [8.465, 4.74, 23.674], [3.168, 6.501, 21.73], [9.832, 1.246, 22.207], [1.829, -0.106, 17.679], [4.579, 8.247, 22.215], [3.166, 9.999, 21.727], [7.167, 9.994, 23.308], [8.426, 2.986, 21.722], [2.881, 6.577, 19.612], [7.17, 6.494, 23.308], [7.17, 2.991, 23.306], [4.215, 6.51, 18.086], [9.763, 6.927, 18.77], [3.209, 8.251, 23.688], [0.29, 5.004, 18.483], [6.749, 6.47, 18.04], [8.42, 6.496, 21.723], [3.076, 10.15, 19.626], [8.095, 10.068, 19.466], [0.768, 8.246, 23.735], [9.468, 4.634, 20.006], [1.917, 6.496, 23.312], [7.973, 2.834, 19.701], [5.703, 2.994, 21.914], [4.314, 6.623, 13.95], [7.247, 9.434, 17.678], [2.947, 3.037, 19.627], [0.454, 2.994, 21.915], [6.026, 4.742, 23.735], [0.366, 1.182, 18.548], [5.022, 8.296, 16.346], [9.527, 1.288, 20.145], [1.919, 2.994, 23.309], [7.05, 3.557, 17.471], [2.246, 8.258, 16.238], [0.446, 6.496, 21.922], [9.628, 6.698, 13.295], [0.444, 9.997, 21.921], [8.037, 6.342, 19.603], [1.915, 9.997, 23.312], [8.461, 8.246, 23.678], [4.406, 9.928, 18.147], [5.664, 8.233, 18.336], [3.21, 1.246, 23.684], [3.175, 2.992, 21.726], [5.472, 4.758, 18.209], [5.695, 6.497, 21.924], [0.773, 4.743, 23.735], [9.831, 8.246, 22.208], [4.586, 4.743, 22.211], [1.722, 1.272, 19.934], [4.183, 1.34, 20.123], [7.698, 4.743, 13.41], [8.416, 9.996, 21.721], [4.316, 4.75, 20.033], [1.329, 3.053, 17.978], [6.021, 8.245, 23.738], [1.58, 6.416, 17.924], [3.972, 9.535, 14.273], [0.768, 1.249, 23.736], [9.922, 9.834, 18.578], [0.678, 8.331, 17.696], [8.583, 2.437, 15.6], [3.214, 4.745, 23.68], [8.46, 1.241, 23.68], [4.118, 3.244, 13.071], [6.899, 4.583, 19.786], [2.22, 5.326, 15.419], [3.887, 1.222, 15.647], [2.672, 3.256, 15.976], [3.653, 6.67, 16.023], [6.201, 2.688, 14.35], [9.197, 2.385, 18.042], [4.389, 8.226, 20.074], [1.776, 4.801, 19.906], [6.785, 0.367, 14.958], [4.921, 4.943, 16.061], [7.9, 8.834, 15.474], [4.686, 0.939, 13.704], [10.358, 4.283, 14.333], [4.069, 8.142, 12.438], [7.262, 6.925, 14.599], [3.99, 3.308, 17.918], [6.974, 1.183, 19.594], [9.487, 4.674, 16.947], [0.122, 2.809, 13.095], [5.695, 4.867, 14.057], [0.926, 5.875, 13.893]]}, "run_times": ["melt and quench of 2 cells with the learned potential PET-MAD, 64 runs (167 atoms): 2,553 to 7,236 s each on 4 vCPUs (AMD EPYC, Intel Xeon).", "r²SCAN relaxation, 128 runs (167 atoms): 514 to 8,829 s each on 16 vCPUs (AMD EPYC, Intel Xeon).", "HSE06 single point, 4 runs (167 atoms): 463 to 1,348 s each on 16 vCPUs (AMD EPYC, Intel Xeon)."]}